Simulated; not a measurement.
{"formula": "FeTa3S6", "space_group": "P6_322", "property": "phonon-limited electrical resistivity", "method": {"name": "An attempt at harmonic phonons and their coupling to the electrons by linear response in r²SCAN, without spin–orbit coupling, and then at the Boltzmann equation, whose result our own script scales to the converged plasma energy", "program": "dft", "known_error": "In our tests it gave 0.35 to 1.6 times the measured resistivities of 37 compounds, and typically 0.85 times."}, "notes": ["The DFT code relaxed the crystal again in r²SCAN, where its volume is 6.8% smaller, its cell's proportions change by 5% and its atoms move by up to 0.10 Å. Linear response gave its harmonic phonons and their coupling to the electrons, on a mesh that stands for a supercell 11 Å wide. The electrons' smearing of 0.4 eV, with which the phonons were calculated, can hide a weak charge-density wave. For the sums over the Fermi surface, the phonons and their coupling were interpolated onto a much denser mesh.", "The remaining notes are on the crystal's structure and ground state.", "Without a U, r²SCAN can turn an insulating sulfide or selenide with moments into a metal, as r²SCAN did GaV₄S₈ in our tests, though most such metals had no gap in HSE06 either.", "r²SCAN can give a metal moments that are too large, or that the real one lacks, and can choose the wrong order."], "caution": "Some of these results are doubtful; see the notes after them.", "values": {"resistivity_300K_microohm_cm": null}, "structure": {"cell": {"a": 5.769, "c": 12.318}, "sites": [["Fe", "2c", "1/3", "2/3", 0.25], ["Ta", "2a", 0, 0, 0], ["Ta", "4f", "1/3", "2/3", 0.5018], ["S", "12i", 0, 0.3324, 0.3732]], "relaxed_in": "r²SCAN", "starting_structure": "a calculated one from the Materials Project"}, "ground_state": {"method": "r²SCAN", "program": "dft", "energy_above_hull_meV_per_atom": 0, "magnetic_order": "antiferromagnetic"}, "notes_on_the_results": {"notes": ["No value is given. The ground state has moments, which a run in PBEsol didn't keep, and this calculation is of the crystal without them.", "The run's numbers follow all the same. They may be far off.", "By the Boltzmann equation, phonons give a perfect crystal 100 μΩ cm at 300 K, as the inverse of its mean conductivity. It is 132 in the plane of a and b, and 67.5 along c.", "Carriers, in r²SCAN: a plasma energy of 1.73 eV, 0.46 states per eV per atom at the Fermi level, and a root mean square speed of 0.20 × 10⁶ m/s. The plasma energy is a root mean square over directions. It is 1.48 in the plane of a and b, and 2.14 along c. The density of states is averaged over much less than 0.1 eV, and a mean over that range differs from it.", "Scattering: λ = 0.26, and λ_tr = 0.30 with each collision counted by how much it turns the current. Half of λ_tr comes from phonons under 17.7 meV. The lifetime, by Drude's formula, is 16.4 fs.", "In μΩ cm, the resistivity is 1207 λ_tr over the square of the plasma energy in eV, times 0.92 for how fully 300 K excites the phonons, and times 0.91 for the rest: the current favours the states that scatter least, and the bands change within kT of the Fermi level. With only the temperature and the phonons' excitation changed, as in Ziman's formula, it rises by 0.389% per K at 300 K, and falls to 11.8 μΩ cm at 77 K, where that formula errs high. Half of the resistivity at 77 K comes from phonons under 16.6 meV.", "The mean free path, weighted by the current, is 4.22 nm. A square wire 8 nm wide along c, the best of three directions at right angles, would have 80.9 μΩ cm, if its walls scatter every electron diffusely. Wires in other directions may differ: in our two tests on cubic metals, they gave up to 7% more in NiAl, and about twice as much in ReO₃.", "By Drude's formula, the resistivity is scaled from the plasma energy on the Fermi surface's mesh to the converged one. The mean free path isn't scaled, and its change with the mesh isn't given. With an eighth of the points on the mesh for the Fermi surface, the resistivity comes out within 1%, and the wire's differs by 1%. The full mesh's density of states is within 3% of the converged one. The phonons' own mesh wasn't refined. At q = (0, 0, 0.5) and q = (0.5, 0, 0.5) in the reciprocal axes of the cell that is given, where a distortion would double the primitive cell, the phonons are merely interpolated, so an instability there could be missed.", "The Fermi level lies on a narrow peak, where the density of states is 35% above its mean over about 0.2 eV either way. The smeared phonons don't feel that peak, and scattering would wash it out, so λ may be too high. Spin fluctuations are left out, and if they are strong here they would add to the resistivity. Spin–orbit coupling is left out, which may matter with Ta.", "The remaining notes are on the crystal's structure and ground state.", "A non-collinear magnetic order, of which none was calculated, is likely to be lower.", "In its magnetic order, a distortion shifts atoms by up to 0.01 Å, which is averaged out in the structure that is given."]}, "run_times": {"this_property": ["r²SCAN single point (20 atoms, 32 k-points): 12 s on 4 vCPUs (AMD EPYC).", "r²SCAN single point (20 atoms, 405 k-points): 14 s on 16 vCPUs (AMD EPYC).", "r²SCAN relaxation (20 atoms, 147 k-points, 7 steps): 16 s on 16 vCPUs (AMD EPYC).", "r²SCAN DFPT electron–phonon coupling with its ground state, Boltzmann resistivity and Eliashberg equations (20 atoms, 108 k-points, 4-point q-mesh, 2,048-point fine k- and q-mesh): 35 min on 60 vCPUs (Intel Xeon).", "Together these used 35 vCPU-hours."]}}